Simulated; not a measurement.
{"material": "amorphous Zr₀.₆Ta₀.₄O₂.₂ on Si", "family": "amorphous insulators on silicon, germanium and other cubic channels", "design": {"channel": "Si", "host": "Zr", "guest": "Ta", "share": 0.4, "nitrogen": 0}, "what": "one periodic stack of amorphous Zr₀.₆Ta₀.₄O₂.₂ and Si(001), with two interfaces", "formula": "Ta14Zr21O93Si88", "method": "A stack is periodic, with two abrupt interfaces on Si(001), and has no native oxide, interlayer, hydrogen or fixed charge. The insulator has just enough extra anions to take the electrons of the faces' cut bonds. The insulator was melted and quenched between the faces by the learned potential PET-MAD, with every mass set to 25 u, under restraints that keep the channel whole, its back bonds free of anions, the anions apart and the film unpolarised. Then r²SCAN relaxed it for up to about eight steps at one k-point, with the channel's inner planes held, and lined up the two sides by the potentials at their atoms. The insulator's edges are medians over 6 cells of the glass alone, which PET-MAD quenched and r²SCAN relaxed. They are from PBE0 with 1/ε∞ of exact exchange, in one snapshot of PET-MAD's zero-point and 300 K vibrations. The channel's edges are HSE06's at r²SCAN's lattice, with the valence edge raised as spin–orbit coupling raises r²SCAN's. The code is our DFT code, but for the channel's lattice and spin–orbit shift and the glass's ε∞, which are VASP's.", "check_against_measurements": {"summary": "This method failed its check, against internal photoemission from one group on 12 channels and photoemission from seven groups on silicon. Between channels, a change in the insulator's conduction edge over the channel's valence edge was 0.68 eV off (root mean square), where 0.5 was allowed and predicting no change gives 0.70. A change of insulator was 0.69 eV off for electrons, against 0.64, and 0.87 for holes, against 0.92. Without silica, both were about twice as far off as predicting no change. Against internal photoemission, the conduction edges of insulators other than silica lay 0.5 eV too low on silicon, on average, and 0.5 eV too high on germanium. Barriers for holes were 0.7 eV too high on average, and Al₂O₃'s and HfO₂'s on silicon 0.9 to 2.3 eV too high. Nine of the alloy channels weren't compared, SiGe among them. The channel's gap, which the barrier for electrons subtracts, is unchecked, as are the density, the permittivity and the bonds.", "properties": {}}, "caveats": ["The potential feels no long-range field, and it sets where the ions near the interface end up, and so the interface's dipole. Melting eight pairs again in r²SCAN moved their mean barriers by up to 0.7 eV, and the standard errors leave that out.", "A stack has a gap if r²SCAN gives it over 0.3 eV at its one k-point. The others are averaged in, and the mean is unsound if they are the majority.", "By our own rule, a cell is partly crystallised if its cations' strongest Bragg peak is over half a perfect crystal's. Glassy ones have 0.15 to 0.4 of it, and some lie between.", "The hybrid's gaps of these glasses can miss those of real films by about 2 eV either way. Silica's is 9.9 eV against a measured 8.9 (Afanas'ev and Stesmans, 2000)."], "why_null": "On silicon, melts by this potential put the conduction edges of Al₂O₃, AlN and ZrO₂ 0.9 to 1.7 eV below those from internal photoemission, so such melts' barriers are left null where the cations are mostly Al or mostly Zr.", "against_photoemission": "This very pair wasn't compared. In the check's ZrO₂ on Si, the insulator's conduction edge over the channel's valence edge is 0.57 eV below the median of 3 series of measurements (whose values span 1.0 eV), and the barrier for holes is 0.30 eV above the median of 3 series of measurements (whose values span 0.6 eV). This design may miss by another amount.", "this_stack": {"electron_barrier_ev": null, "hole_barrier_ev": null, "r2scan_gap_at_one_k_point_ev": 0.449}, "mean_of_all_stacks": {"electron_barrier_ev": null, "hole_barrier_ev": null, "percent_with_a_gap": 90.0}, "partly_crystallised": false, "strongest_bragg_peak_of_the_cations": 0.272, "mean_atom_of_the_channel_faces": {"bonds_to_insulator_anions": 2.0, "bonds_to_insulator_cations": 0.0, "bonds_along_the_face": 0.0, "share_with_under_four_bonds": 0.0}, "largest_force_left_ev_angstrom": 0.04, "quench_ps": 13.8, "structure_from_learned_potential": {"lattice_angstrom": [[10.88, 0.0, 0.0], [0.0, 10.88, 0.0], [0.0, 0.0, 31.834]], "sites_fractional": [["Si", 0.9689, 0.9629, 0.4364], ["Si", 0.2775, 0.2601, 0.4243], ["Si", 0.0416, 0.5093, 0.4387], ["Si", 0.2405, 0.72, 0.4269], ["Si", 0.5299, 0.0352, 0.4203], ["Si", 0.7322, 0.2421, 0.4254], ["Si", 0.4833, 0.4626, 0.4258], ["Si", 0.7312, 0.786, 0.4385], ["Si", 0.129, 0.3746, 0.3868], ["Si", 0.3784, 0.1267, 0.3793], ["Si", 0.1202, 0.8684, 0.3895], ["Si", 0.3797, 0.6154, 0.3844], ["Si", 0.6257, 0.3726, 0.38], ["Si", 0.8829, 0.1223, 0.3903], ["Si", 0.629, 0.8801, 0.3819], ["Si", 0.866, 0.6221, 0.3986], ["Si", 0.0012, 0.2492, 0.3445], ["Si", 0.244, 0.9947, 0.3433], ["Si", 0.9924, 0.7426, 0.3468], ["Si", 0.2496, 0.4978, 0.3415], ["Si", 0.5011, 0.2507, 0.3382], ["Si", 0.7574, 0.0055, 0.3421], ["Si", 0.5005, 0.7494, 0.3425], ["Si", 0.756, 0.5068, 0.3447], ["Si", 0.125, 0.125, 0.299], ["Si", 0.375, 0.375, 0.299], ["Si", 0.125, 0.625, 0.299], ["Si", 0.375, 0.875, 0.299], ["Si", 0.625, 0.125, 0.299], ["Si", 0.875, 0.375, 0.299], ["Si", 0.625, 0.625, 0.299], ["Si", 0.875, 0.875, 0.299], ["Si", 0.0, 0.0, 0.2563], ["Si", 0.25, 0.25, 0.2563], ["Si", 0.0, 0.5, 0.2563], ["Si", 0.25, 0.75, 0.2563], ["Si", 0.5, 0.0, 0.2563], ["Si", 0.75, 0.25, 0.2563], ["Si", 0.5, 0.5, 0.2563], ["Si", 0.75, 0.75, 0.2563], ["Si", 0.125, 0.375, 0.2136], ["Si", 0.375, 0.125, 0.2136], ["Si", 0.125, 0.875, 0.2136], ["Si", 0.375, 0.625, 0.2136], ["Si", 0.625, 0.375, 0.2136], ["Si", 0.875, 0.125, 0.2136], ["Si", 0.625, 0.875, 0.2136], ["Si", 0.875, 0.625, 0.2136], ["Si", 0.0, 0.25, 0.1709], ["Si", 0.25, 0.0, 0.1709], ["Si", 0.0, 0.75, 0.1709], ["Si", 0.25, 0.5, 0.1709], ["Si", 0.5, 0.25, 0.1709], ["Si", 0.75, 0.0, 0.1709], ["Si", 0.5, 0.75, 0.1709], ["Si", 0.75, 0.5, 0.1709], ["Si", 0.125, 0.125, 0.1282], ["Si", 0.375, 0.375, 0.1282], ["Si", 0.125, 0.625, 0.1282], ["Si", 0.375, 0.875, 0.1282], ["Si", 0.625, 0.125, 0.1282], ["Si", 0.875, 0.375, 0.1282], ["Si", 0.625, 0.625, 0.1282], ["Si", 0.875, 0.875, 0.1282], ["Si", 0.9971, 0.004, 0.0863], ["Si", 0.2485, 0.2512, 0.0849], ["Si", 0.001, 0.4999, 0.0846], ["Si", 0.2481, 0.7544, 0.0832], ["Si", 0.4987, 0.9996, 0.0852], ["Si", 0.7507, 0.2476, 0.0863], ["Si", 0.4892, 0.5108, 0.087], ["Si", 0.7562, 0.7439, 0.0863], ["Si", 0.1254, 0.3791, 0.041], ["Si", 0.3697, 0.1211, 0.0422], ["Si", 0.1244, 0.8883, 0.0425], ["Si", 0.3704, 0.6319, 0.0382], ["Si", 0.6179, 0.3788, 0.0512], ["Si", 0.8701, 0.1211, 0.042], ["Si", 0.6308, 0.8721, 0.0468], ["Si", 0.8787, 0.6198, 0.0402], ["Si", 0.0093, 0.2357, 0.0027], ["Si", 0.223, 0.033, 0.9953], ["Si", 0.9844, 0.7769, 0.0029], ["Si", 0.2703, 0.4804, 0.9953], ["Si", 0.4788, 0.2753, 0.0091], ["Si", 0.7648, 0.9716, 1.0], ["Si", 0.5335, 0.7329, 0.0023], ["Si", 0.7215, 0.5056, 0.0048], ["O", 0.4079, 0.5482, 0.6205], ["O", 0.6121, 0.2227, 0.8843], ["O", 0.2361, 0.5117, 0.9452], ["Zr", 0.4733, 0.2643, 0.8425], ["O", 0.4028, 0.1486, 0.5987], ["O", 0.4799, 0.8715, 0.796], ["O", 0.7841, 0.8263, 0.7241], ["O", 0.2274, 0.1769, 0.4622], ["O", 0.7074, 0.5254, 0.6404], ["O", 0.0509, 0.7741, 0.8619], ["O", 0.3052, 0.7166, 0.8928], ["O", 0.4205, 0.7991, 0.6366], ["Ta", 0.127, 0.6782, 0.8126], ["O", 0.3275, 0.7547, 0.4665], ["O", 0.6246, 0.6152, 0.9933], ["O", 0.4754, 0.9864, 0.4636], ["O", 0.6613, 0.0599, 0.6436], ["O", 0.5882, 0.4047, 0.8168], ["Zr", 0.1114, 0.3992, 0.6633], ["O", 0.2737, 0.7476, 0.8101], ["O", 0.7964, 0.2669, 0.671], ["Ta", 0.8506, 0.1118, 0.6411], ["O", 0.1749, 0.3706, 0.6041], ["O", 0.9467, 0.433, 0.6471], ["O", 0.7959, 0.1932, 0.5921], ["O", 0.5627, 0.4865, 0.4687], ["O", 0.375, 0.4842, 0.7478], ["Zr", 0.4477, 0.8449, 0.4991], ["Zr", 0.7338, 0.2238, 0.7284], ["Zr", 0.2216, 0.3905, 0.7717], ["O", 0.5794, 0.9463, 0.5694], ["O", 0.0373, 0.8515, 0.6951], ["O", 0.3741, 0.3721, 0.9914], ["O", 0.5981, 0.3272, 0.6137], ["Zr", 0.1785, 0.0702, 0.5101], ["Zr", 0.6321, 0.8743, 0.913], ["O", 0.8055, 0.8852, 0.8818], ["Ta", 0.6304, 0.3756, 0.5103], ["O", 0.1394, 0.0336, 0.579], ["O", 0.0283, 0.7773, 0.7728], ["Ta", 0.9785, 0.184, 0.813], ["O", 0.303, 0.2313, 0.7533], ["O", 0.8712, 0.8675, 0.9895], ["Zr", 0.8088, 0.3814, 0.6117], ["O", 0.4834, 0.4402, 0.545], ["Ta", 0.6617, 0.5593, 0.8474], ["O", 0.0325, 0.0008, 0.4806], ["O", 0.069, 0.7388, 0.9631], ["Zr", 0.7485, 0.6497, 0.6859], ["O", 0.9052, 0.243, 0.861], ["Ta", 0.1972, 0.1526, 0.7159], ["O", 0.2155, 0.0205, 0.666], ["O", 0.8327, 0.0528, 0.7042], ["O", 0.0519, 0.4441, 0.4859], ["Zr", 0.4353, 0.7625, 0.8499], ["O", 0.4107, 0.7529, 0.5587], ["Zr", 0.9183, 0.378, 0.9093], ["O", 0.5233, 0.8033, 0.9585], ["Zr", 0.2864, 0.6678, 0.5948], ["O", 0.7514, 0.3156, 0.4704], ["O", 0.464, 0.4184, 0.9018], ["Zr", 0.1393, 0.6597, 0.9132], ["O", 0.4969, 0.9162, 0.8778], ["O", 0.7186, 0.4458, 0.5544], ["O", 0.6965, 0.9989, 0.9563], ["Ta", 0.4651, 0.0039, 0.7633], ["O", 0.1112, 0.301, 0.9057], ["O", 0.9936, 0.5344, 0.914], ["Zr", 0.3205, 0.8712, 0.6848], ["Ta", 0.1022, 0.4114, 0.5436], ["O", 0.1075, 0.3195, 0.7234], ["Ta", 0.6075, 0.3483, 0.9225], ["O", 0.309, 0.9578, 0.52], ["O", 0.6668, 0.7916, 0.6491], ["O", 0.5893, 0.2195, 0.5302], ["O", 0.2452, 0.2485, 0.6665], ["O", 0.0228, 0.1449, 0.6439], ["Zr", 0.0757, 0.9432, 0.6292], ["O", 0.3325, 0.3875, 0.8272], ["O", 0.4947, 0.9011, 0.7091], ["Zr", 0.9387, 0.9307, 0.7439], ["O", 0.852, 0.8742, 0.4495], ["Zr", 0.6709, 0.9389, 0.6921], ["O", 0.9515, 0.3966, 0.5657], ["O", 0.1188, 0.1435, 0.983], ["O", 0.1234, 0.5644, 0.7648], ["O", 0.6043, 0.696, 0.8817], ["O", 0.095, 0.0708, 0.8476], ["O", 0.5575, 0.2425, 0.9669], ["Ta", 0.0846, 0.6829, 0.7144], ["O", 0.3233, 0.2174, 0.885], ["O", 0.6305, 0.1363, 0.4362], ["O", 0.854, 0.2329, 0.7737], ["O", 0.7935, 0.6045, 0.8206], ["O", 0.1822, 0.7905, 0.6272], ["Ta", 0.555, 0.8007, 0.5988], ["O", 0.2634, 0.0089, 0.9471], ["Ta", 0.5359, 0.4947, 0.7627], ["O", 0.5209, 0.6185, 0.8105], ["O", 0.4706, 0.1236, 0.8061], ["O", 0.1344, 0.6265, 0.4444], ["O", 0.1576, 0.5708, 0.6761], ["O", 0.7351, 0.4234, 0.962], ["Zr", 0.1641, 0.1178, 0.9062], ["O", 0.9116, 0.995, 0.8085], ["O", 0.6188, 0.6548, 0.5788], ["O", 0.0985, 0.304, 0.8099], ["Zr", 0.5807, 0.1448, 0.5881], ["O", 0.9208, 0.624, 0.7044], ["O", 0.0602, 0.0816, 0.7466], ["Zr", 0.2281, 0.1868, 0.6049], ["O", 0.8918, 0.9451, 0.6265], ["O", 0.7342, 0.4393, 0.8867], ["Ta", 0.5528, 0.4903, 0.5947], ["O", 0.1742, 0.2457, 0.5413], ["O", 0.2509, 0.7494, 0.7204], ["Ta", 0.9608, 0.9284, 0.865], ["O", 0.9349, 0.29, 0.9632], ["O", 0.6084, 0.3521, 0.7376], ["O", 0.6194, 0.0736, 0.7402], ["O", 0.3772, 0.3633, 0.4415], ["O", 0.6249, 0.6029, 0.7279], ["O", 0.6275, 0.7771, 0.4751], ["O", 0.1585, 0.5473, 0.8535], ["Zr", 0.2595, 0.3977, 0.8865], ["O", 0.0151, 0.9953, 0.915], ["O", 0.1767, 0.5675, 0.5578], ["O", 0.3051, 0.0061, 0.7379]]}, "structure_after_r2scan": {"lattice_angstrom": [[10.88, 0.0, 0.0], [0.0, 10.88, 0.0], [0.0, 0.0, 31.834]], "sites_fractional": [["Si", 0.9695, 0.9648, 0.4332], ["Si", 0.2767, 0.2617, 0.4222], ["Si", 0.0394, 0.5136, 0.4362], ["Si", 0.2405, 0.722, 0.4248], ["Si", 0.5283, 0.035, 0.4173], ["Si", 0.7305, 0.2412, 0.4231], ["Si", 0.4826, 0.4637, 0.4234], ["Si", 0.7334, 0.7864, 0.4353], ["Si", 0.127, 0.3762, 0.3862], ["Si", 0.3763, 0.1273, 0.3781], ["Si", 0.1205, 0.87, 0.3884], ["Si", 0.3801, 0.6174, 0.3834], ["Si", 0.6255, 0.3734, 0.3787], ["Si", 0.8832, 0.1239, 0.3893], ["Si", 0.6288, 0.8802, 0.3804], ["Si", 0.8649, 0.6225, 0.3986], ["Si", 0.0014, 0.2499, 0.3436], ["Si", 0.2437, 0.9948, 0.3423], ["Si", 0.9928, 0.7426, 0.3462], ["Si", 0.25, 0.4979, 0.3411], ["Si", 0.5007, 0.2505, 0.3376], ["Si", 0.7575, 0.0063, 0.3413], ["Si", 0.5007, 0.7499, 0.3415], ["Si", 0.7563, 0.5072, 0.3439], ["Si", 0.125, 0.125, 0.299], ["Si", 0.375, 0.375, 0.299], ["Si", 0.125, 0.625, 0.299], ["Si", 0.375, 0.875, 0.299], ["Si", 0.625, 0.125, 0.299], ["Si", 0.875, 0.375, 0.299], ["Si", 0.625, 0.625, 0.299], ["Si", 0.875, 0.875, 0.299], ["Si", 0.0, 0.0, 0.2563], ["Si", 0.25, 0.25, 0.2563], ["Si", 0.0, 0.5, 0.2563], ["Si", 0.25, 0.75, 0.2563], ["Si", 0.5, 0.0, 0.2563], ["Si", 0.75, 0.25, 0.2563], ["Si", 0.5, 0.5, 0.2563], ["Si", 0.75, 0.75, 0.2563], ["Si", 0.125, 0.375, 0.2136], ["Si", 0.375, 0.125, 0.2136], ["Si", 0.125, 0.875, 0.2136], ["Si", 0.375, 0.625, 0.2136], ["Si", 0.625, 0.375, 0.2136], ["Si", 0.875, 0.125, 0.2136], ["Si", 0.625, 0.875, 0.2136], ["Si", 0.875, 0.625, 0.2136], ["Si", 0.0, 0.25, 0.1709], ["Si", 0.25, 0.0, 0.1709], ["Si", 0.0, 0.75, 0.1709], ["Si", 0.25, 0.5, 0.1709], ["Si", 0.5, 0.25, 0.1709], ["Si", 0.75, 0.0, 0.1709], ["Si", 0.5, 0.75, 0.1709], ["Si", 0.75, 0.5, 0.1709], ["Si", 0.125, 0.125, 0.1282], ["Si", 0.375, 0.375, 0.1282], ["Si", 0.125, 0.625, 0.1282], ["Si", 0.375, 0.875, 0.1282], ["Si", 0.625, 0.125, 0.1282], ["Si", 0.875, 0.375, 0.1282], ["Si", 0.625, 0.625, 0.1282], ["Si", 0.875, 0.875, 0.1282], ["Si", 0.9967, 0.004, 0.0861], ["Si", 0.2493, 0.2508, 0.0848], ["Si", 0.0006, 0.5004, 0.0844], ["Si", 0.2483, 0.7542, 0.0829], ["Si", 0.4993, 0.9985, 0.0846], ["Si", 0.75, 0.248, 0.0858], ["Si", 0.4907, 0.5095, 0.0864], ["Si", 0.7548, 0.7446, 0.0857], ["Si", 0.1257, 0.3787, 0.041], ["Si", 0.3707, 0.1214, 0.041], ["Si", 0.1233, 0.8878, 0.0418], ["Si", 0.3709, 0.631, 0.0373], ["Si", 0.6185, 0.379, 0.0493], ["Si", 0.8682, 0.1197, 0.0412], ["Si", 0.6291, 0.8703, 0.045], ["Si", 0.8774, 0.6197, 0.0393], ["Si", 0.0097, 0.2357, 0.0035], ["Si", 0.2221, 0.0329, 0.9954], ["Si", 0.981, 0.7789, 0.0023], ["Si", 0.2692, 0.4794, 0.9951], ["Si", 0.4769, 0.2774, 0.0076], ["Si", 0.7637, 0.9703, 0.9987], ["Si", 0.5336, 0.7291, 0.0004], ["Si", 0.7216, 0.5062, 0.0027], ["O", 0.405, 0.5528, 0.618], ["O", 0.6068, 0.2271, 0.8822], ["O", 0.2309, 0.514, 0.9447], ["Zr", 0.4631, 0.2647, 0.8427], ["O", 0.3982, 0.1538, 0.5958], ["O", 0.4749, 0.8751, 0.794], ["O", 0.7783, 0.828, 0.7212], ["O", 0.2287, 0.1791, 0.4608], ["O", 0.7038, 0.5299, 0.6374], ["O", 0.045, 0.7773, 0.8603], ["O", 0.2989, 0.7199, 0.89], ["O", 0.4146, 0.8046, 0.6343], ["Ta", 0.1224, 0.6815, 0.8121], ["O", 0.3282, 0.7569, 0.4644], ["O", 0.6245, 0.6129, 0.9877], ["O", 0.47, 0.9885, 0.4606], ["O", 0.655, 0.0611, 0.6412], ["O", 0.5756, 0.4061, 0.8151], ["Zr", 0.1073, 0.4038, 0.6616], ["O", 0.2676, 0.7526, 0.8077], ["O", 0.7883, 0.2692, 0.6699], ["Ta", 0.8462, 0.1148, 0.6402], ["O", 0.1687, 0.3736, 0.6027], ["O", 0.942, 0.4334, 0.6453], ["O", 0.7935, 0.1959, 0.5909], ["O", 0.5613, 0.4875, 0.4668], ["O", 0.3657, 0.4808, 0.7452], ["Zr", 0.449, 0.8481, 0.4964], ["Zr", 0.7272, 0.2266, 0.7275], ["Zr", 0.2116, 0.3906, 0.7713], ["O", 0.5751, 0.9481, 0.5668], ["O", 0.0291, 0.8511, 0.6929], ["O", 0.373, 0.3719, 0.9872], ["O", 0.5951, 0.3298, 0.6115], ["Zr", 0.1773, 0.0721, 0.5079], ["Zr", 0.6256, 0.8775, 0.9126], ["O", 0.7988, 0.8893, 0.8796], ["Ta", 0.6301, 0.3775, 0.5081], ["O", 0.1339, 0.0373, 0.5771], ["O", 0.0228, 0.7789, 0.7707], ["Ta", 0.9637, 0.1889, 0.8162], ["O", 0.2928, 0.2333, 0.7526], ["O", 0.8683, 0.8663, 0.9859], ["Zr", 0.8044, 0.384, 0.6096], ["O", 0.4823, 0.442, 0.5431], ["Ta", 0.6526, 0.5603, 0.8445], ["O", 0.0335, 0.0036, 0.4775], ["O", 0.0652, 0.7429, 0.9616], ["Zr", 0.7415, 0.6517, 0.6844], ["O", 0.8895, 0.2508, 0.863], ["Ta", 0.1907, 0.1562, 0.7132], ["O", 0.2112, 0.0239, 0.6625], ["O", 0.8243, 0.0544, 0.7024], ["O", 0.0491, 0.4478, 0.4839], ["Zr", 0.43, 0.7666, 0.8483], ["O", 0.4073, 0.7543, 0.5566], ["Zr", 0.908, 0.3856, 0.9121], ["O", 0.5183, 0.7996, 0.9561], ["Zr", 0.2817, 0.6714, 0.5924], ["O", 0.7492, 0.3152, 0.4683], ["O", 0.4599, 0.4201, 0.8992], ["Zr", 0.1356, 0.6617, 0.9134], ["O", 0.4914, 0.92, 0.8762], ["O", 0.7167, 0.4492, 0.5524], ["O", 0.6938, 0.0004, 0.9549], ["Ta", 0.459, 0.008, 0.7617], ["O", 0.103, 0.3054, 0.9045], ["O", 0.987, 0.5407, 0.9119], ["Zr", 0.3158, 0.8749, 0.6827], ["Ta", 0.0983, 0.4144, 0.5414], ["O", 0.1014, 0.3223, 0.7213], ["Ta", 0.6025, 0.3511, 0.9212], ["O", 0.3081, 0.9601, 0.518], ["O", 0.6602, 0.7925, 0.6472], ["O", 0.5868, 0.2215, 0.5284], ["O", 0.2421, 0.2525, 0.6646], ["O", 0.0172, 0.1489, 0.6427], ["Zr", 0.0701, 0.945, 0.6269], ["O", 0.3207, 0.3848, 0.8265], ["O", 0.4889, 0.9028, 0.7074], ["Zr", 0.933, 0.9323, 0.7426], ["O", 0.8529, 0.8761, 0.4465], ["Zr", 0.6636, 0.9409, 0.69], ["O", 0.9477, 0.4007, 0.5637], ["O", 0.1185, 0.1451, 0.9813], ["O", 0.1188, 0.5681, 0.7634], ["O", 0.5992, 0.7009, 0.8779], ["O", 0.0821, 0.0783, 0.8487], ["O", 0.5563, 0.2444, 0.9651], ["Ta", 0.0776, 0.6849, 0.7134], ["O", 0.3149, 0.2196, 0.885], ["O", 0.6293, 0.1353, 0.4336], ["O", 0.8455, 0.2297, 0.7737], ["O", 0.7772, 0.6019, 0.8135], ["O", 0.1772, 0.7953, 0.6238], ["Ta", 0.5493, 0.8033, 0.5964], ["O", 0.2594, 0.0088, 0.9462], ["Ta", 0.5256, 0.4968, 0.7606], ["O", 0.5083, 0.6188, 0.8084], ["O", 0.4618, 0.1287, 0.8039], ["O", 0.1339, 0.6291, 0.4424], ["O", 0.1488, 0.5772, 0.6731], ["O", 0.7409, 0.4257, 0.9585], ["Zr", 0.1555, 0.1206, 0.909], ["O", 0.9089, 0.9988, 0.807], ["O", 0.615, 0.6586, 0.5759], ["O", 0.0823, 0.3069, 0.8079], ["Zr", 0.5761, 0.1478, 0.5858], ["O", 0.9148, 0.6256, 0.702], ["O", 0.054, 0.0779, 0.7396], ["Zr", 0.223, 0.1897, 0.603], ["O", 0.8861, 0.9498, 0.6241], ["O", 0.7259, 0.4443, 0.8841], ["Ta", 0.5499, 0.4938, 0.5927], ["O", 0.1706, 0.2495, 0.5395], ["O", 0.2444, 0.7525, 0.7173], ["Ta", 0.9549, 0.9307, 0.8647], ["O", 0.9363, 0.2915, 0.9639], ["O", 0.6022, 0.355, 0.7363], ["O", 0.6112, 0.0773, 0.7376], ["O", 0.3767, 0.365, 0.4389], ["O", 0.6121, 0.604, 0.7246], ["O", 0.6289, 0.7802, 0.4721], ["O", 0.1545, 0.5502, 0.8519], ["Zr", 0.251, 0.3994, 0.8867], ["O", 0.0097, 0.9946, 0.9151], ["O", 0.1747, 0.5694, 0.5556], ["O", 0.3016, 0.0118, 0.7344]]}, "definitions": "The barrier for holes is the channel's valence edge less the insulator's, and that for electrons is the insulator's conduction edge less the channel's. By our own rule, the glass's valence edge passes over one filled level for every 20 anions, which in oxides usually puts it 0.2 to 0.7 eV under the highest, and with nitrogen can put it further. Its conduction edge passes over up to as many empty levels that are spread over fewer than ten atoms.", "run_times": ["r²SCAN and HSE06 on the channel's crystal in our DFT code (8 atoms): 26 s on 16 vCPUs (Intel Xeon).", "melt, quench and vibrations of the glass with PET-MAD, 6 runs (96 atoms): 2,016 to 2,925 s each on 4 vCPUs (AMD EPYC).", "r²SCAN relaxation of the glass in our DFT code, 6 runs (96 atoms): 234 to 653 s each on 16 vCPUs (AMD EPYC, Intel Xeon).", "levels of the glass in our DFT code, once with HSE06 and twice with dielectric-dependent PBE0, 6 runs (96 atoms): 194 to 673 s each on 16 vCPUs (AMD EPYC, Intel Xeon).", "melt and quench of the insulator on the channel with PET-MAD, 10 runs (216 atoms): 495 to 1,370 s each on 16 vCPUs (AMD EPYC, Intel Xeon).", "r²SCAN relaxation of the stack in our DFT code, 10 runs (216 atoms): 96 to 228 s each on 16 vCPUs (AMD EPYC, Intel Xeon)."]}